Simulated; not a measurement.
{"formula": "Ca2Pd4AgSb3", "space_group": "P-4m2", "property": "relaxed structure and formation energy", "method": {"name": "r²SCAN", "program": "dft", "known_error": "On compounds other than oxides and halides in our tests, it missed measured formation enthalpies by 0.06 eV per atom and volumes by 1.6% on average. Its competing phases and elements may have used any of our builds. Put on one zero, their energies agreed within 0.13 meV per atom in nine of ten, but about one magnetic run in fifty ended in another state."}, "notes": ["A learned potential took the relaxation's first steps, and DFT finished it. No distortion of lower symmetry was looked for, except any that an order of spins or orbitals brings, so the crystal may be unstable against one.", "The values with spin–orbit coupling rest on a further run, with no atom moved. All the others leave it out.", "The hull is built from a list of measured and predicted phases of these elements, in the same method. Most of those were relaxed by a learned potential and then loosely by DFT, which in a few left the potential's cell as it was.", "In our tests the cohesive energies of 22 transition metals missed by 0.4 eV per atom on average, and a compound carries its elements' errors in proportion.", "The states at the Fermi level are averaged over about 0.1 eV.", "A label such as Pd1 counts that element's sites, in the structure's order.", "Our list of phases has no other structure of this formula, so none was compared."], "structure": {"cell": {"a": 4.48, "c": 10.876}, "sites": [["Ca", "2g", 0, 0.5, 0.2492], ["Pd", "1a", 0, 0, 0], ["Pd", "1b", 0.5, 0.5, 0], ["Pd", "2g", 0, 0.5, 0.6339], ["Ag", "1c", 0.5, 0.5, 0.5], ["Sb", "1d", 0, 0, 0.5], ["Sb", "2g", 0, 0.5, 0.8675]], "relaxed_in": "r²SCAN", "before_relaxation": {"source": "a calculated one from the Alexandria database", "space_group": "P-4m2", "cell": {"a": 4.516, "c": 10.94}, "sites": [["Ca", "2g", 0, 0.5, 0.2486], ["Pd", "1a", 0, 0, 0], ["Pd", "1b", 0.5, 0.5, 0], ["Pd", "2g", 0, 0.5, 0.6357], ["Ag", "1c", 0.5, 0.5, 0.5], ["Sb", "1d", 0, 0, 0.5], ["Sb", "2g", 0, 0.5, 0.8691]]}}, "values": {"formation_energy_eV_per_atom": -0.707, "energy_above_hull_meV_per_atom": 43, "cohesive_energy_eV_per_atom": 3.81, "band_gap_eV": 0.0, "states_at_fermi_level_per_eV_per_atom": 0.45, "unenhanced_sommerfeld_coefficient_mJ_per_K2_per_mol_of_atoms": 1.07, "density_g_per_cm3": 7.45, "volume_Å3_per_atom": 21.83, "magnetic_order": "none", "formation_energy_with_spin_orbit_eV_per_atom": -0.702, "band_gap_with_spin_orbit_eV": 0.0, "states_at_fermi_level_with_spin_orbit_per_eV_per_atom": 0.46, "dimensions_of_bonding": 3, "is_polar": false, "nearest_neighbours_Å": {"Pd–Sb": 2.54, "Pd–Ag": 2.67, "Ca–Sb": 3.41}, "neighbours": {"Ca": "6 Sb (4 at 3.41 and 2 at 3.53 Å), 8 Pd (4 at 3.41 and 4 at 3.52 Å) and 2 Ag at 3.53 Å [1 more Sb at 4.15 Å]", "Pd1 and Pd2": "4 Sb at 2.66 Å, 4 Pd at 3.17 Å and 4 Ca at 3.52 Å", "Pd3": "3 Sb (1 at 2.54 and 2 at 2.67 Å), 2 Ag at 2.67 Å and 4 Ca at 3.41 Å", "Ag": "4 Pd at 2.67 Å, 4 Sb at 3.17 Å and 4 Ca at 3.53 Å [distorted cuboctahedron]", "Sb1": "4 Pd at 2.67 Å, 4 Ag at 3.17 Å and 4 Ca at 3.53 Å [distorted cuboctahedron]", "Sb2": "5 Pd (1 at 2.54 and 4 at 2.66 Å) and 4 Ca at 3.41 Å"}, "lowest_mixture_of_other_formulas": [{"formula": "CaPd3Sb2", "space_group": "C2/m", "share_of_atoms": 0.6, "formation_energy_eV_per_atom": -0.744, "structure_is_from": "Alexandria"}, {"formula": "CaPdSb", "space_group": "Pnma", "share_of_atoms": 0.3, "formation_energy_eV_per_atom": -1.014, "structure_is_from": "the Materials Project"}, {"formula": "Ag", "share_of_atoms": 0.1}], "energy_above_that_mixture_meV_per_atom": 43}, "notes_on_the_results": {"notes": ["The formation energy is relative to fcc Ca, fcc Pd (ferromagnetic in r²SCAN, unlike the real metal; the moments lower that metal by about 10 meV per Pd atom), fcc Ag and rhombohedral Sb.", "No lower state came from starting with parallel or opposed spins."]}, "run_times": {"relaxation_and_ground_state": ["The learned potential PET-MAD, first guess at the structure, which DFT may not use (10 atoms): 13 s on 4 vCPUs (AMD EPYC).", "r²SCAN single point, 8 runs: from 11 s (10 atoms, 144 k-points, light settings) to 92 s (20 atoms, 72 k-points, spin-polarised, light settings) on 4 vCPUs, summing to 4.7 min.", "r²SCAN single point, 2 runs (20 atoms, 72 k-points, spin-polarised, light settings): 16 to 41 s each on 16 vCPUs (AMD EPYC).", "r²SCAN relaxation (10 atoms, 196 k-points, 5 steps): 9 s on 16 vCPUs (AMD EPYC).", "r²SCAN single point with band energies (10 atoms, 196 k-points, bands at 121 k-points): 13 s on 16 vCPUs (AMD EPYC).", "r²SCAN single point with density of states (10 atoms, 147 k-points, 1,176-point k-mesh for the density of states): 15 s on 16 vCPUs (AMD EPYC).", "r²SCAN+SOC single point with density of states (10 atoms, 147 k-points, 1,176-point k-mesh for the density of states): 40 s on 16 vCPUs (AMD EPYC).", "Together these used 55 vCPU-minutes."]}}